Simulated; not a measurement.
{"step": "O–H → H on another O, sought towards the channel's middle, in a cell of charge +1", "site": "one of the stack's own O atoms", "place": "3.8 Å into the amorphous InGaZnO₄ from interface 1, amorphous InGaZnO₄ under amorphous Al₂O₃", "stack": "amorphous Al₂O₃ on amorphous InGaZnO₄", "series": ["a proton's hop in amorphous InGaZnO₄, towards the channel's middle, in a stack of amorphous Al₂O₃ on amorphous InGaZnO₄, by its depth at interface 1, amorphous InGaZnO₄ under amorphous Al₂O₃"], "model": "The clean cell has 270 atoms and is 11.0 × 11.0 Å in the plane. It repeats 14 Å of amorphous InGaZnO₄ and 11 Å of amorphous Al₂O₃, with no vacuum. The periodic stack has 14 Å of amorphous InGaZnO₄ and 11 Å of amorphous Al₂O₃, with two abrupt interfaces and no hydrogen. Both glasses were melted and quenched together, with walls to keep their cations from mixing, on the learned potential NEP89, and then annealed on the learned potential PET-MAD, while a restraint kept the layers from polarising along the normal. This one was chosen from 8 that r²SCAN relaxed, by their energies, gaps, built-in fields and odd coordinations. r²SCAN aged it by keeping whichever of 630 local disturbances lowered it, and relaxed its atoms and its period at a fixed area. The disorder of so small a cell leaves a built-in field of about 0.4 V/nm in the amorphous InGaZnO₄, in r²SCAN. It is one model of many possible local structures.", "method": "Plane-wave PAW DFT in our DFT code, with waves that fade out about a cutoff of 510 eV and end at 561, the one k-point (¼, ¼, ¼) and 0.01 eV of Gaussian smearing. A model of springs sketched routes for this step, with its possible partners and the sides from which they meet. A learned potential followed those, and proposed 3 routes. The meta-GGA r²SCAN took a single point at each one's top, and relaxed the ends of each, with all atoms free in a fixed lattice. It ran a climbing-image nudged elastic band of five inner images on 2 of them, and the one with about the lowest top is given, with a preference for the named bonds and for low ends. The screened hybrid HSE06 then relaxed that route's ends and band again. The values in the double range-separated hybrid HISS are single points on HSE06's structures. A charge's periodic images are removed by this study's own solution of Komsa and Pasquarello's model for layered dielectrics. A band edge is the bulk's in the same functional, lined up by the potential in its layer. Every functional's start, top and end were solved with a search for lower electronic states. This is one step at one site of one model, and another mechanism can be lower. The energies have no vibrations, tunnelling or temperature.", "known_errors": "Against 10 measured activation energies of H₂'s reaction with dangling bonds and of the H's loss, with zero-point terms, HSE06 was 0.35 eV off on average (16% of their size). That missed our marks, but beat predicting no change between like cases. The others' mean misses were: HISS 0.36 eV (17%), r²SCAN 0.39 eV (18%). At the Si and Ge of a channel, its barriers counted from H₂ in the gas were on average 0.33 eV too low (21%), and its energies to free an H atom 0.48 eV too high (18%). Some of the measured barriers count from H₂ dissolved in the oxide, which could move that first error by 0.1 eV (6%) either way. Those are all in Si, SiGe, SiC or SiO₂, and no other material's, passivant's or step's energy was checked. In 162 cases drawn at random, a wider search from another seed found a top over 0.1 eV lower in r²SCAN for 11, by up to 1.05 eV (65% of its barrier). In 124 cases, VASP's r²SCAN barrier on the same structures differed by 0.01 eV on average (0.9%).", "notes": ["In r²SCAN another route's start, with the reactants placed otherwise, lies 0.33 eV under this one's, so the barrier from there is that much higher."], "conventions": "The reaction energy is the end's less the start's. Each is this route's own local minimum, with the reactants or the products side by side, and their lowest form can lie well under it. Atoms keep their numbers in the clean stack, but for added ones and the site's own H, which follow those, and z runs across the layers. Each near atom is given in one periodic image, so a bond may cross the cell's edge. An IAO charge is an atom's charge in our DFT code's intrinsic atomic orbitals. This thin cell's gap is wider than the bulk's, so it can hold a carrier on atoms that it would leave in a thick layer.", "bonds_in_HSE06": {"broken": ["Ga18–O130", "In40–O268", "O85–H271"], "formed": ["Ga18–O85", "In40–O78", "In40–O130", "O258–H271"]}, "barrier_eV": {"HSE06": 0.51, "HISS": 0.57, "r²SCAN": 0.45}, "reverse_barrier_eV": {"HSE06": 1.16, "HISS": 1.16, "r²SCAN": 1.22}, "reaction_energy_eV": {"HSE06": -0.65, "HISS": -0.59, "r²SCAN": -0.77}, "agreement_of_the_functionals": {"spread_of_the_barrier": "0.12 eV, or 24% of HSE06's barrier", "all_give_the_reaction_energy_one_sign": true}, "paths": {"HSE06": {"distance_along_it_angstrom": [0.0, 0.99, 1.86, 2.69, 3.56, 4.42, 5.24], "uncorrected_energy_eV": [0.0, 0.07, 0.27, 0.4, 0.43, -0.44, -0.73], "lengths_angstrom": {"Ga18–O85": [2.93, 2.88, 2.42, 2.0, 1.92, 1.89, 1.9], "Ga18–O130": [1.86, 1.9, 2.14, 2.82, 3.08, 3.15, 3.14], "In40–O78": [3.25, 2.48, 2.35, 2.25, 2.22, 2.24, 2.27], "In40–O130": [2.9, 2.53, 2.27, 2.16, 2.14, 2.14, 2.14], "In40–O268": [2.32, 2.97, 3.28, 3.45, 3.48, 3.47, 3.45], "O85–H271": [1.02, 1.01, 1.02, 1.0, 1.15, 2.04, 2.47], "O258–H271": [2.45, 2.46, 2.22, 1.88, 1.27, 0.97, 0.99]}}, "r²SCAN": {"distance_along_it_angstrom": [0.0, 1.01, 1.94, 2.67, 3.53, 4.48, 5.24], "uncorrected_energy_eV": [0.0, 0.03, 0.28, 0.35, 0.37, -0.62, -0.85], "lengths_angstrom": {"Ga18–O85": [2.9, 2.84, 2.26, 2.0, 1.93, 1.89, 1.9], "Ga18–O130": [1.87, 1.91, 2.31, 2.82, 3.07, 3.15, 3.15], "In40–O78": [3.19, 2.44, 2.33, 2.25, 2.22, 2.24, 2.27], "In40–O130": [2.86, 2.48, 2.25, 2.18, 2.16, 2.15, 2.15], "In40–O268": [2.36, 3.03, 3.3, 3.42, 3.46, 3.45, 3.44], "O85–H271": [1.04, 1.03, 1.04, 1.01, 1.14, 2.14, 2.49], "O258–H271": [2.44, 2.45, 2.18, 1.88, 1.31, 0.98, 1.0]}}}, "hydrogen's_vibrations_in_r²SCAN": {"moving_atoms_with_all_others_held": ["H271"], "harmonic_modes_per_cm": {"start": [1171, 1319, 2316], "top": [360, 1316, 1639], "end": [834, 1108, 3017]}, "note": "The top's unstable mode needs atoms that are held here, so it isn't among these, and the top's zero-point term keeps a mode too many.", "zero_point_energy_to_add_eV": {"barrier": {"H": -0.092, "D": -0.065}, "reverse_barrier": {"H": -0.102, "D": -0.072}, "reaction_energy": {"H": 0.01, "D": 0.007}}}, "rates": {"about": "Estimates as (kT/h) exp(−barrier/kT), with any zero-point term above, and with no entropy or tunnelling. They are for atoms that already lie as at that end, so the supply of a reactant isn't in them. A barrier under 0.15 eV has none, nor has a path with no top between its ends, or an end that is held or that lies over a dip. The isotope ratio is from the harmonic partition functions of the modes above. An error of 0.1 eV is a factor of 18 at 125 °C, and of 6 at 400 °C.", "forward at 125 °C": {"log10_per_second": {"HSE06": 7.6, "HISS": 6.9, "r²SCAN": 8.4}, "spread_in_decades": 1.5, "rate_over_that_with_D_for_every_moving_H": 1.9}, "forward at 400 °C": {"log10_per_second": {"HSE06": 10.0, "HISS": 9.6, "r²SCAN": 10.5}, "spread_in_decades": 0.9, "rate_over_that_with_D_for_every_moving_H": 1.3}, "reverse at 125 °C": {"log10_per_second": {"HSE06": -0.5, "HISS": -0.5, "r²SCAN": -1.2}, "spread_in_decades": 0.7, "rate_over_that_with_D_for_every_moving_H": 2.1}, "reverse at 400 °C": {"log10_per_second": {"HSE06": 5.2, "HISS": 5.2, "r²SCAN": 4.8}, "spread_in_decades": 0.4, "rate_over_that_with_D_for_every_moving_H": 1.5}}, "electrons_in_HSE06": {"gap of amorphous InGaZnO₄, eV": 2.62, "start": {"iao_charges": {"H271": 0.37, "O85": -0.73, "O258": -0.95}}, "top": {"iao_charges": {"H271": 0.37, "O85": -0.73, "O258": -0.9}}, "end": {"iao_charges": {"H271": 0.38, "O85": -0.78, "O258": -0.81}}}, "ends_in_HSE06": {"start": [{"atom": "H271", "bonds_angstrom": {"O85": 1.023}}, {"atom": "O85", "bonds_angstrom": {"H271": 1.023, "Ga6": 1.843, "Ga13": 2.001}, "bond_angles_degrees": [88.3, 99.6, 116.9]}, {"atom": "O258", "bonds_angstrom": {"Ga13": 1.922, "Zn50": 1.957, "In23": 2.062}, "bond_angles_degrees": [98.7, 108.9, 112.1]}], "end": [{"atom": "H271", "bonds_angstrom": {"O258": 0.99}}, {"atom": "O85", "bonds_angstrom": {"Ga6": 1.865, "Ga18": 1.897, "Ga13": 1.935}, "bond_angles_degrees": [105.7, 107.1, 122.6]}, {"atom": "O258", "bonds_angstrom": {"H271": 0.99, "Ga13": 2.076, "In23": 2.141, "Zn50": 2.255}, "bond_angles_degrees": [97.8, 98.9, 99.2, 106.0, 108.0, 138.5]}]}, "near_atoms_in_HSE06_angstrom": {"start": {"H271": [-0.59, -0.37, 0.9], "O85": [0.41, -0.47, 1.07], "O258": [0.15, 0.41, -1.3], "Ga13": [0.58, -1.37, -0.71], "Ga6": [0.9, 1.3, 1.16], "O78": [-2.12, -0.32, 0.71], "Ga18": [-2.15, -0.86, 2.45], "Zn50": [1.8, 1.3, -1.87], "O224": [2.11, 2.05, 0.06], "O103": [-0.56, 2.46, 1.57], "O129": [-0.45, -2.93, -0.17], "In23": [-1.05, -0.08, -2.91], "O245": [2.25, -2.15, -0.48], "O95": [0.34, -1.78, -2.66], "O246": [-1.2, 0.36, 3.41], "O140": [-2.33, -1.59, -2.11], "In30": [-3.6, -1.08, -0.5], "Zn41": [-1.54, 3.59, 0.33], "In40": [-2.34, 2.04, 2.94], "O266": [1.6, 1.84, 2.86], "O253": [-1.86, -2.65, 2.64], "Zn43": [2.34, -2.91, 1.36], "O195": [1.22, 2.75, -3.12], "O243": [2.35, 0.12, -3.72], "O193": [1.43, -2.9, 3.02], "O130": [-3.84, -0.43, 3.1], "O268": [-0.74, 3.13, 4.23]}, "top, those over 0.1 Å from the start": {"H271": [0.0, 0.0, 0.0], "O85": [0.41, -0.44, 0.98], "O258": [0.1, 0.16, -1.26], "Ga13": [0.59, -1.69, -0.91], "Ga6": [0.93, 1.31, 1.4], "O78": [-2.29, -0.14, 0.79], "Ga18": [-1.13, -1.02, 1.97], "Zn50": [1.75, 1.23, -1.77], "O224": [2.03, 1.97, 0.12], "O129": [-0.52, -3.01, -0.14], "In23": [-1.11, -0.22, -2.95], "O245": [2.25, -2.28, -0.52], "O95": [0.26, -1.95, -2.76], "O246": [-1.03, 0.21, 3.28], "O140": [-2.39, -1.65, -2.04], "Zn41": [-1.6, 3.48, 0.39], "In40": [-2.74, 1.26, 2.45], "O266": [1.62, 1.9, 2.99], "O253": [-1.71, -2.66, 2.49], "O195": [1.18, 2.64, -3.05], "O243": [2.28, 0.03, -3.67], "O268": [-0.64, 3.27, 4.35]}, "end, those over 0.1 Å from the start": {"H271": [-0.88, 0.46, -0.5], "O85": [0.63, -0.67, 1.1], "O258": [-0.18, 0.35, -1.19], "Ga13": [0.54, -1.51, -0.64], "Ga6": [0.89, 1.17, 1.31], "O78": [-2.13, -0.17, 0.7], "Ga18": [-1.01, -1.1, 1.95], "O224": [1.97, 1.96, 0.07], "O103": [-0.63, 2.31, 1.58], "O129": [-0.55, -2.98, -0.08], "In23": [-1.15, -0.23, -3.01], "O245": [2.23, -2.26, -0.53], "O95": [0.3, -1.77, -2.57], "O246": [-0.98, 0.16, 3.25], "O140": [-2.41, -1.66, -2.07], "Zn41": [-1.61, 3.5, 0.4], "In40": [-2.66, 1.23, 2.41], "O253": [-1.71, -2.68, 2.49], "O195": [1.14, 2.69, -3.06], "O243": [2.22, 0.11, -3.62], "O268": [-0.61, 3.23, 4.33]}}, "other_routes_in_r²SCAN": ["Its top lies 0.03 eV under the given one's."], "run_times": ["r²SCAN relaxation in our DFT code (270 atoms): 71 s on 16 vCPUs (AMD EPYC).", "r²SCAN single point with a search for lower states in our DFT code, 4 runs (270 to 271 atoms): 135 to 174 s each on 16 vCPUs (AMD EPYC).", "sketches of the reaction's routes from a model of springs: 3 s on 2 vCPUs (AMD EPYC).", "searches for saddles and their ends with a learned potential, and not DFT (271 atoms): 17 s on one shared H100.", "r²SCAN single point in our DFT code, 3 runs (271 atoms): 39 to 54 s each on 16 vCPUs (AMD EPYC).", "r²SCAN relaxation of a reaction's end in our DFT code, 6 runs (271 atoms): 68 to 142 s each on 16 vCPUs (AMD EPYC).", "r²SCAN elastic band in our DFT code, 2 runs (271 atoms): 521 to 743 s each on 16 vCPUs (AMD EPYC).", "HSE06 relaxation in our DFT code (270 atoms): 19 s on one H200.", "HSE06 single point with a search for lower states in our DFT code, 4 runs (270 to 271 atoms): 35 to 43 s each on one H200.", "HSE06 relaxation of a reaction's end in our DFT code (271 atoms): 17 s on one H100.", "HSE06 relaxation of a reaction's end in our DFT code (271 atoms): 18 s on one H200.", "HSE06 elastic band in our DFT code (271 atoms): 89 s on one H200.", "HISS single point with a search for lower states in our DFT code, 3 runs (271 atoms): 51 to 75 s each on one H200.", "HISS single point with a search for lower states in our DFT code (270 atoms): 63 s on one H100.", "r²SCAN displacements of hydrogen in our DFT code, 3 runs (271 atoms): 133 to 148 s each on 16 vCPUs (AMD EPYC)."]}